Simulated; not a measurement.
{"formula": "SmCuPb", "space_group": "P6_3mc", "property": "Seebeck coefficient against doping and temperature", "of": {"carriers": "holes"}, "method": {"name": "Boltzmann equation at a constant relaxation time, on HSE06's bands without spin–orbit coupling, as our own script fitted them to its levels and r²SCAN's", "program": "Our DFT code and BoltzTraP2 26.3.1", "known_error": "In our tests on five undoped semimetals at 300 K, it had the wrong sign in two, and missed the measured coefficients by 8 to 79 μV/K, while it gave another, Fe₂VAl, a false gap of about 1 eV. In later tests with our DFT code on ScAs and WSi₂, whose bands overlap by over 1 eV, it had the right signs, and missed their small coefficients by up to 7 μV/K. Our only test on a doped crystal whose bands overlap by over 0.1 eV in r²SCAN was Cu₃SbSe₄, which is really a semiconductor, and there it missed measured coefficients by up to 370 μV/K. Those tests were with spin–orbit coupling."}, "notes": ["Each mass is that of one parabolic band with as many holes and the same conductivity or Seebeck coefficient. Those are of the holes alone, and count the undoped crystal's own among them. The Seebeck mass is null where no such band was found.", "The values without an axis are for grains of all orientations side by side.", "While one sign of carrier conducts, the coefficient depends on how the relaxation time changes with energy, and not on its length. The second set of values has scattering in proportion to the density of states, which in doped crystals missed measurements by more, nearly always falling short, and sometimes had the wrong sign. Among undoped semimetals it had the measured sign in CoSi, NbP, NbAs, TaAs and ScAs, but on r²SCAN's bands not in Fe₂VAl.", "Doping only moves the Fermi level in the static crystal's bands, which is crude at 10²¹ per cm³. Phonon drag and polarons are left out, and whether the crystal can be so doped or so heated isn't calculated.", "The remaining notes are on the crystal's structure and ground state.", "A real form can lie above another if it is made at high pressure or temperature. DFT can also misrank two forms, as r²SCAN puts rutile above anatase, and hcp Co above bcc.", "Sm is calculated as trivalent, with its 4f electrons held in the core, so their moment and levels are left out. Its PAW file is pslibrary's, regenerated with an added f projector that was set by agreement with VASP.", "The ground state's values with spin–orbit coupling are our DFT code's without it, plus the changes that VASP finds in r²SCAN, since our DFT code can't add it with our PAW files that hold 4f electrons in the core."], "caution": "Some of these results are doubtful; see the notes after them.", "values": {"net_doping_per_cm3": [1e+18, 1e+19, 1e+20, 1e+21], "seebeck_coefficient_microvolt_per_K": {"300 K": [-13, -13, -12, 1], "600 K": [-22, -22, -20, 8], "900 K": [-27, -26, -24, 15]}, "seebeck_coefficient_with_scattering_by_density_of_states_microvolt_per_K": {"300 K": [16, 17, 19, -32], "600 K": [44, 45, 47, -42], "900 K": [55, 55, 54, -35]}, "seebeck_coefficient_by_axis_microvolt_per_K": {"a": {"300 K": [-12, -12, -12, -2], "600 K": [-20, -20, -18, 2], "900 K": [-24, -24, -21, 7]}, "c": {"300 K": [-17, -17, -15, 15], "600 K": [-32, -31, -27, 34], "900 K": [-42, -41, -35, 48]}}, "conductivity_over_relaxation_time_1e18_per_ohm_m_s": {"300 K": [82, 82, 79, 80], "600 K": [83, 82, 80, 80], "900 K": [84, 84, 82, 81]}, "conductivity_over_relaxation_time_by_axis_1e18_per_ohm_m_s": {"a": {"300 K": [100, 100, 100, 98], "600 K": [100, 100, 100, 97], "900 K": [100, 100, 100, 97]}, "c": {"300 K": [38, 38, 36, 46], "600 K": [39, 39, 38, 47], "900 K": [42, 41, 40, 48]}}, "undoped_seebeck_coefficient_microvolt_per_K": {"300 K": -13, "600 K": -22, "900 K": -27}, "undoped_seebeck_coefficient_with_scattering_by_density_of_states_microvolt_per_K": {"300 K": 16, "600 K": 44, "900 K": 55}, "undoped_seebeck_coefficient_by_axis_microvolt_per_K": {"a": {"300 K": -12, "600 K": -20, "900 K": -24}, "c": {"300 K": -17, "600 K": -32, "900 K": -42}}, "undoped_conductivity_over_relaxation_time_1e18_per_ohm_m_s": {"300 K": 82, "600 K": 83, "900 K": 84}, "undoped_conductivity_over_relaxation_time_by_axis_1e18_per_ohm_m_s": {"a": {"300 K": 100, "600 K": 100, "900 K": 100}, "c": {"300 K": 38, "600 K": 39, "900 K": 42}}, "undoped_carriers_of_each_sign_per_cm3": {"300 K": 3.6e+20, "600 K": 3.8e+20, "900 K": 4.2e+20}, "fermi_level_below_the_valence_band_top_eV": {"300 K": [0.8, 0.8, 0.82, 1.2], "600 K": [0.81, 0.81, 0.84, 1.18], "900 K": [0.83, 0.84, 0.86, 1.16]}, "conductivity_mass_in_electron_masses": {"300 K": [0.19, 0.19, 0.2, 0.35], "600 K": [0.2, 0.2, 0.2, 0.35], "900 K": [0.21, 0.21, 0.22, 0.36]}, "seebeck_mass_in_electron_masses": {"300 K": [0.2, 0.2, 0.21, null], "600 K": [0.2, 0.2, 0.21, 0.15], "900 K": [0.2, 0.2, 0.2, 0.23]}, "highest_power_factor_over_relaxation_time_1e10_W_per_m_K2_s": {"300 K": 0.32, "600 K": 0.51, "900 K": 1.8}, "doping_at_that_power_factor_per_cm3": {"300 K": 7e+20, "600 K": 1e+21, "900 K": 1e+21}, "seebeck_coefficient_at_that_power_factor_microvolt_per_K": {"300 K": 7, "600 K": 8, "900 K": 15}, "overlap_of_these_bands_eV": 0.96}, "structure": {"cell": {"a": 4.624, "c": 7.539}, "sites": [["Sm", "2a", 0, 0, 0], ["Cu", "2b", "1/3", "2/3", 0.1762], ["Pb", "2b", "1/3", "2/3", 0.7695]], "relaxed_in": "r²SCAN", "starting_structure": "a calculated one from the Materials Project"}, "ground_state": {"method": "r²SCAN", "program": "our DFT code", "energy_above_hull_meV_per_atom": 26, "magnetic_order_without_4f_moments": "none"}, "notes_on_the_results": {"notes": ["The bands are r²SCAN's, corrected by a fit to HSE06's own levels at 58 k-points. Near the edges the fit misses a point that is left out of it by about 4 meV, on average.", "The bands have an overlap of 0.96 eV, against an overlap of 0.81 eV in r²SCAN. A narrow gap or an overlap can change much with the method, and these results with it. The 4f electrons of Sm are held in the core. That leaves out their moments, which would scatter the carriers, and their levels, which may lie in the gap and trap them.", "Within 0.3 eV of their top, the valence bands have maxima at a point near k = (0, 0, 0.12) (2 valleys, shared by 2 bands). Here k is in the reciprocal axes of the conventional cell. Valleys with a barrier of under 15 meV between them count as one.", "These bands leave out spin–orbit coupling, which our DFT code can't give with the PAW files that we made to hold 4f in the core. It would change the coefficient wherever it splits or moves a band's edge, and may well split the holes', which several bands share. In VASP's r²SCAN, the bands have an overlap of 0.83 eV with it, and an overlap of 0.80 eV without.", "BoltzTraP2 interpolated the bands from 670 k-points that symmetry leaves distinct, and misses further points in and around the overlap by about 3 meV.", "If the real crystal has a gap, even HSE06 may leave it too narrow or closed, since the structure was relaxed without one, which can move the bonds that set it.", "The undoped crystal's own electrons and holes change the coefficient by 10 μV/K or more up to 10²⁰ per cm³ at 300 K, up to 10²⁰ at 600 K and up to 10²⁰ at 900 K, and the second set's often at heavier doping and lower temperature too. Those values, of which some even have their sign reversed, hang on the overlap, and on giving electrons and holes the same relaxation time.", "The undoped values hang on the overlap, and the coefficient above all on the assumption that electrons and holes have the same relaxation time. At 300, 600 and 900 K the two sets disagree even in its sign, so the bands alone don't settle it.", "The highest power factor is sought among the dopings of 10¹⁷ to 10²¹ per cm³ that give the coefficient the carriers' own sign, and leave the Fermi level within 0.5 eV of the overlap. At 600 and 900 K it is still rising at one of those limits. At 300, 600 and 900 K its coefficient is under 100 μV/K in size, so the carriers' own conduction of heat would leave a poor thermoelectric.", "The remaining notes are on the crystal's structure and ground state.", "The crystal lies 26 meV per atom above another structure of this formula, one from OQMD in space group F-43m."]}, "run_times": {"this_property": ["Our DFT code, r²SCAN single point with band energies, 5 runs (6 atoms, 486 k-points): from 10 s (bands at 30 k-points) to 28 s (bands at 182 k-points) on 4 vCPUs (AMD EPYC), summing to 79 s.", "Our DFT code, r²SCAN single point with band energies, 2 runs (6 atoms, 486 k-points, bands at 248 k-points): 10 s each on 16 vCPUs (AMD EPYC).", "Gaussian-process model of a hybrid's correction to the bands, 3 runs: 2 s each on 4 vCPUs (Intel Xeon), summing to 6 s.", "Our DFT code, HSE06 single point with band energies, 2 runs (6 atoms, 75 k-points, light settings): 2.6 min (bands at 20 k-points) and 3.5 min (bands at 28 k-points) on 16 vCPUs (AMD EPYC).", "BoltzTraP2, band interpolation and Boltzmann transport (6 atoms, 11 bands, 670 irreducible k-points): 42 s on 4 vCPUs (Intel Xeon).", "BoltzTraP2, band interpolation and search for valleys (6 atoms, 11 bands, 670 irreducible k-points): 33 s on 4 vCPUs (Intel Xeon).", "Together these used 1.9 vCPU-hours."]}}